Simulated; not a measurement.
{"formula": "Bi6Cu3S10I", "space_group": "Pnma", "property": "the band gap in LAK, TASK, mTASK or HLE17, semilocal stand-ins for a hybrid", "method": {"name": "a meta-GGA made for gaps, starting from the crystal as relaxed in r²SCAN", "program": "VASP 6.6.1", "settings": {"functional": "HLE17"}, "run_in": "HLE17", "in_general": "Each meta-GGA is self-consistent on the ground state's structure and magnetic order, without spin–orbit coupling. Against measured gaps, our mean signed errors for s–p semiconductors and for insulators over 4.5 eV were: TASK +0.1 and −0.5 eV, mTASK +0.4 and +0.5, LAK −0.2 and −2.4, HLE17 −0.3 and −1.7, and r²SCAN −0.6 and −2.5. All were low for oxides with empty d shells, and TASK averaged −0.7 in oxides and fluorides. VASP gives the levels, and our own scripts find the band edges. Any check in GPAW calls Libxc through a wrapper of our own for LAK and HLE17, and makes some of its PAW files afresh.", "caveats": ["HLE17's authors scaled its exchange and correlation empirically, partly to match semiconductors' measured band gaps, and this crystal may have been among those used."]}, "structure": {"cell": {"a": 17.615, "b": 4.001, "c": 27.487}, "sites": [["Bi", "4c", 0.0132, 0.25, 0.1483], ["Bi", "4c", 0.1341, 0.25, 0.7413], ["Bi", "4c", 0.2427, 0.25, 0.3441], ["Bi", "4c", 0.339, 0.25, 0.0744], ["Bi", "4c", 0.4013, 0.25, 0.507], ["Bi", "4c", 0.4547, 0.25, 0.9374], ["Cu", "4c", 0.0528, 0.25, 0.3124], ["Cu", "4c", 0.3178, 0.25, 0.6146], ["Cu", "4c", 0.3394, 0.25, 0.7505], ["S", "4c", 0.0311, 0.25, 0.9473], ["S", "4c", 0.0817, 0.25, 0.5121], ["S", "4c", 0.1341, 0.25, 0.0783], ["S", "4c", 0.1468, 0.25, 0.8365], ["S", "4c", 0.1955, 0.25, 0.6344], ["S", "4c", 0.2401, 0.25, 0.249], ["S", "4c", 0.3788, 0.25, 0.83], ["S", "4c", 0.4, 0.25, 0.6792], ["S", "4c", 0.4716, 0.25, 0.2516], ["S", "4c", 0.4775, 0.25, 0.1154], ["I", "4c", 0.2514, 0.25, 0.9545]], "relaxed_in": "r²SCAN", "starting_structure": "a measured one from the Crystallography Open Database"}, "values": {"band_gap_in_HLE17_in_eV": 1.08, "excess_of_the_least_direct_gap_over_the_band_gap_in_HLE17_in_eV": 0}, "notes_on_the_results": {"notes": ["Band gap in HLE17, by VASP, on the structure that r²SCAN gave: 1.08 eV, direct, at Γ.", "Band gap in r²SCAN itself, by our DFT code in the ground state: 0.77 eV, direct, at Γ."]}, "run_times": {"this_calculation": ["VASP, HLE17 ground state and band-edge search (80 atoms, 12 k-points): 6.3 h on 60 vCPUs (AMD EPYC)."]}}